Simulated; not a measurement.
{"step": "Si3H8* → SiH3SiH2SiH2* + H*", "face": "NbSi₂(10-12)", "about": "Part of a network of reactions for the thermal atomic layer deposition of NbSi2 on itself. The slab was cut from the crystal at rev-vdW-DF2's lattice (a = 4.810, c = 6.607 Å), and is 7.6 Å thick, with its lowest 52% of atoms held and Si outermost. In rev-vdW-DF2 it had the lowest surface energy, by only 1 to 3%, of 24 endings of 6 low-index faces that aren't polar, each in its smallest cell, at chemical potentials midway between those of the film's equilibria with its two neighbouring solids. In rev-vdW-DF2's tests of this slab with Cl, CO and an adatom, a finer k-mesh than the energies' moved an energy of adsorption by up to 0.006 eV (0.5%), a wider cell (where the site was the same) by 0.01 eV (1.0%), and more held layers by 0.03 eV (2.5%), where the percentages are of those energies' mean size.", "method": "Plane-wave PAW DFT in our DFT code. rev-vdW-DF2 made the structures and vibrations, from starts that learned potentials proposed, and r²SCAN+rVV10, optB88-vdW and RPBE are single points on those structures. optB88-vdW is close kin to rev-vdW-DF2, so their agreement shows little, and RPBE has no dispersion, so it binds large fragments too weakly. A star marks what is adsorbed. Each fragment is alone in its cell on a clean face, where a film that grows is crowded and rough. Energies are electronic, with no zero-point energy unless they say so. The slab is Nb27Si60, with its lowest 45 atoms held, in a cell of 1.53 nm² by 25 Å, with a dipole correction. Its k-mesh is 2×2 shifted for structures and 3×3 shifted for energies, which are extrapolated from a Gaussian smearing of 0.2 eV. Each energy had a search for lower electronic states. rev-vdW-DF2's also tested for a magnet, and the other methods have spin only where it found one. Wavenumbers are with the slab held still, so by the reduced mass the stretch of a bond to one of its atoms is too low, by up to about half where that atom is much the lighter. Reactants and products are each at their lowest found, and apart, from runs that aren't among those timed here. For a metal complex that any cycle doses, a whole silane, H2, O2, O3 and N2O, that is only among the forms in which it lands from the gas. Free molecules and solids were relaxed in rev-vdW-DF2 too, in cells and meshes of their own, and each method has one cutoff for them and the slab. Atoms count as bonded within 1.22 times the sum of their covalent radii plus 0.1 Å, and hollows of different stacking aren't told apart.", "search": "The learned potential PET-MAD began 18 scans and 40 guesses with the bonds half made, and refined the lowest, which it also tried at 24 other places. Another learned potential climbed from 32 copies of the lowest tops. DFT tried 3 of the lowest paths, and a lower one may exist. Moves between sites and conformers are taken to be faster than the step. One calculator jumped between all these structures, which is the likely cause of any warning on its trajectory's energy.", "known_errors": ["Against 15 barriers of small molecules on Ru, Rh, Ir and NiAl, derived from measurements (three are those of functionals that match molecular beams, one of them RPBE), the mean absolute error was 0.41 eV (46% of the mean size) in rev-vdW-DF2, 0.50 (55%) in r²SCAN+rVV10, 0.35 (39%) in optB88-vdW and 0.16 (18%) in RPBE. On average rev-vdW-DF2 put the 7 from the gas 0.56 eV (77%) too low, the 5 splittings on the surface 0.29 eV (31%) too low and the 3 recombinations 0.28 eV (22%) too high. In rev-vdW-DF2, 29 differences between them of over 0.2 eV (0.87 on average) were 58% off, and 86% had the right sign. So rev-vdW-DF2 missed our pass mark (0.2 eV and 25%, with differences under 50% off and 85% right in sign). RPBE met it. Trends between faces are barely tested. No measured case had a halogen, a precursor or a large ligand, or was on Mo or a silicide.", "A random 162 steps were searched again on PET-MAD alone, about three times as hard and from another seed. In rev-vdW-DF2 its top was over 0.1 eV lower (about 14% of a typical barrier) in 24, and that much higher in 11. Only 10 of the lower ones were converged saddles that lead to the products, and those were at most 0.5 eV lower.", "As a test of the program alone, VASP made r²SCAN+rVV10 single points on the same structures for 1099 steps of smaller fragments without spin. Its barriers differed from our DFT code's by a mean 0.004 eV (0.6% of their mean size), and by at most 0.03."], "outcome": "The top is a saddle that was converged on DFT's forces, with a negative curvature along its mode. DFT relaxations from its two sides gave the structures before and after it. Those could stop at 0.05 eV/Å, so either may be a shelf and no true minimum.", "top_above_the_reactants_eV": {"rev-vdW-DF2": 0.03, "r²SCAN+rVV10": 0.04, "optB88-vdW": 0.05, "RPBE": 0.04, "range": "0.02 eV, of values near zero (0.02 eV without RPBE)"}, "top_above_the_free_molecule_eV": {"rev-vdW-DF2": -1.5, "r²SCAN+rVV10": -1.55, "optB88-vdW": -1.07, "RPBE": -0.12, "range": "1.43 eV, 135% of their mean size (0.48 eV without RPBE)", "signs": "agree"}, "reaction_energy_eV": {"rev-vdW-DF2": -0.78, "r²SCAN+rVV10": -0.89, "optB88-vdW": -0.91, "RPBE": -0.79, "range": "0.13 eV, 15% of their mean size (0.13 eV without RPBE)", "signs": "agree"}, "rates": {"about": "By transition-state theory, at kT/h over the highest in free energy of the top and the two sides, with no tunnelling, diffusion or count of equivalent paths. Where two fragments meet, a constant is per site, and is to be multiplied by both coverages. The adsorbate's atoms vibrate harmonically on a rigid slab, with imaginary modes and those under 50 cm⁻¹ raised to that, which understates the entropy of what is loosely bound.", "°C": [200, 300, 400], "forward": {"rev-vdW-DF2_zero_point_change_to_the_top_eV": -0.05, "rev-vdW-DF2_prefactor_over_the_top_at_300_°C_per_s": "6.6e+12", "log10_rate_constant_per_s": {"rev-vdW-DF2": [13.0, 13.0, 13.0], "r²SCAN+rVV10": [12.8, 12.9, 12.9], "optB88-vdW": [12.7, 12.8, 12.8], "RPBE": [12.9, 12.9, 12.9], "range": [0.3, 0.2, 0.2], "range_without_RPBE": [0.3, 0.2, 0.2]}}, "backward": {"rev-vdW-DF2_zero_point_change_to_the_top_eV": -0.07, "rev-vdW-DF2_prefactor_over_the_top_at_300_°C_per_s": "1.2e+13", "log10_rate_constant_per_s": {"rev-vdW-DF2": [5.2, 6.7, 7.7], "r²SCAN+rVV10": [3.9, 5.5, 6.7], "optB88-vdW": [3.6, 5.3, 6.5], "RPBE": [5.0, 6.5, 7.5], "range": [1.6, 1.4, 1.2], "range_without_RPBE": [1.6, 1.4, 1.2]}}, "from_the_gas": {"about": "Of an ideal gas that is trapped at every collision, and then either leaves or takes this step, on 15 sites a nm².", "collisions_per_site_and_s_at_10_Pa": [8400.0, 7600.0, 7000.0], "log10_chance_per_collision": {"rev-vdW-DF2": [0.0, 0.0, 0.0], "r²SCAN+rVV10": [0.0, 0.0, 0.0], "optB88-vdW": [0.0, 0.0, 0.0], "RPBE": [-4.3, -4.6, -4.8], "range": [4.3, 4.6, 4.8], "range_without_RPBE": [0.0, 0.0, 0.0]}}}, "in_rev-vdW-DF2": {"apart": {"Si3H8*": "Si to 2 Nb and 1 Si (×2); H to 1 Nb (×4); Si to 1 Si", "H*": "H to 1 Nb and 1 Si", "SiH3SiH2SiH2*": "Si to 1 Nb and 1 Si; H to 1 Nb (×3); Si to 2 Nb and 1 Si"}, "along_the_path": {"before": {"eV_against_the_top_on_the_structures_mesh": -0.02, "parting_Si8–H11_Å": 1.68, "bonded": "Si to 2 Nb and 1 Si (×2); H to 1 Nb (×4); Si to 1 Si"}, "top": {"eV_against_the_top_on_the_structures_mesh": 0.0, "parting_Si8–H11_Å": 1.94, "bonded": "Si to 2 Nb and 1 Si (×2); H to 1 Nb (×4); Si to 1 Si"}, "after": {"eV_against_the_top_on_the_structures_mesh": -0.54, "parting_Si8–H11_Å": 3.11, "bonded": "Si to 2 Nb and 1 Si (×2); H to 1 Nb (×3); H to 1 Nb and 1 Si"}}, "at_the_top": {"bonds_to_the_slab_Å": {"Si1–Si(s)": [2.53], "Si1–Nb(s)": [2.65, 2.77], "H2–Nb(s)": [1.89], "H3–Nb(s)": [1.97], "Si5–Si(s)": [2.78], "Si8–Nb(s)": [2.65, 2.74], "Si8–Si(s)": [2.78], "H9–Nb(s)": [1.92], "H11–Nb(s)": [1.86]}, "own_bonds_Å": {"Si1–H2": 1.74, "Si1–H3": 1.66, "Si1–H4": 1.5, "Si1–Si5": 2.46, "Si5–H6": 1.51, "Si5–H7": 1.5, "Si5–Si8": 2.44, "Si8–H9": 1.68, "Si8–H10": 1.51}, "bader_charge_e": -1.0, "bader_charges_e": {"Si1": 1.26, "Si5": 1.17, "Si8": 1.06}, "work_function_eV": {"clean": 4.98, "with_it": 4.76}, "d_band_centre_of_the_bonded_atoms_when_clean_eV": 0.62, "largest_move_of_a_slab_atom_Å": 0.19, "wavenumbers_cm-1": "338i 92 121 123 151 212 229 255 325 368 377 461 479 494 538 542 595 607 621 696 716 859 913 1224 1230 1317 1387 1452 1520 2045 2057 2064 2100", "structure_Å": "Si1 0.00 0.00 1.25; H2 -0.78 1.45 0.69; H3 0.93 -1.37 1.28; H4 -1.03 -0.40 2.27; Si5 1.40 1.72 2.30; H6 0.25 2.45 2.95; H7 2.30 1.18 3.38; Si8 2.93 3.27 1.22; H9 4.14 2.11 1.20; H10 3.57 3.91 2.43; H11 2.51 5.10 0.72; Nb(s) -0.44 1.09 -1.13; Nb(s) 0.94 -1.78 -0.65; Si(s) 2.00 0.60 -0.17; Nb(s) 2.81 4.63 -1.06; Nb(s) 4.23 1.79 -0.69; Si(s) 5.25 4.22 0.00"}}, "doubts": ["Some of these results are doubtful; see the notes after them."], "notes_on_the_results": {"doubts": ["On PET-MAD the molecule broke as it landed in 33 of 112 tries, so it probably also has a faster way to split than this one."]}, "run_times": ["a search for a fragment's poses with the learned potential PET-MAD (98 atoms): 1,390 s on 16 vCPUs (AMD EPYC).", "a search for a step's saddles with the learned potential PET-MAD (98 atoms): 748 s on 16 vCPUs (AMD EPYC).", "rev-vdW-DF2 search for a saddle and its ends in our DFT code, with the learned potential PET-MAD choosing the steps (98 atoms): 1,078 s on 16 vCPUs (AMD EPYC).", "rev-vdW-DF2 relaxation of a slab in our DFT code (87 atoms): 33 s on 16 vCPUs (AMD EPYC).", "rev-vdW-DF2 single point on a slab in our DFT code, with a search for lower electronic states, 3 runs (87 to 98 atoms): 16 to 295 s each on 16 vCPUs (AMD EPYC).", "r²SCAN+rVV10 single point on a slab in our DFT code, with a search for lower electronic states, 2 runs (87 to 98 atoms): 89 to 213 s each on 16 vCPUs (AMD EPYC).", "optB88-vdW single point on a slab in our DFT code, with a search for lower electronic states, 2 runs (87 to 98 atoms): 48 to 57 s each on 16 vCPUs (AMD EPYC).", "RPBE single point on a slab in our DFT code, with a search for lower electronic states, 2 runs (87 to 98 atoms): 24 to 38 s each on 16 vCPUs (AMD EPYC).", "searches for saddles and their ends with a learned potential, and not DFT (98 atoms): 11 s on one shared H100.", "rev-vdW-DF2 force constants of an adsorbate by finite differences in our DFT code, 2 runs (98 atoms): 517 to 608 s each on 16 vCPUs (AMD EPYC)."]}